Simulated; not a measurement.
{"formula": "Ba4ZrO6", "space_group": "R-3c", "property": "infrared spectrum", "method": {"name": "r²SCAN, from the harmonic vibrations at Γ and the Born charges", "program": "dft", "known_error": "In our tests of r²SCAN on 200 measured infrared and Raman lines of 41 crystals, half of the frequencies were within 1.6% and nine in ten within 7%, soft ones worst, but no intensity was compared with a measurement."}, "notes": ["By symmetry, the optical modes are 4A1g + 10Eg, seen in Raman spectra alone; 6A2u + 11Eu, seen in infrared spectra alone; and 5A1u + 6A2g, seen in neither.", "Only a few kinds of bond are examined in naming a mode's motion, so it may also stretch others.", "The lines are at their harmonic, transverse frequencies. Stability away from Γ wasn't calculated. Intensities are areas, averaged over directions and for a mole of the formula as it's written. A relative one has the largest as 100, and is null where symmetry forbids the line. Brackets give the direction of the field that is absorbed. Only the main shares of the kinetic energy are given.", "The remaining notes are on the crystal's structure and ground state.", "The gap in r²SCAN is typically 20 to 30% too narrow, by our tests."], "values": {"infrared_active_lines": 17, "strongest_line_cm-1": 295, "its_intensity_km_per_mol": 2819, "total_intensity_km_per_mol": 9367, "highest_polar_longitudinal_frequency_cm-1": 520, "lines": [{"frequency_cm-1": 47, "symmetry": "Eg", "relative_intensity": null, "raman_active": true, "kinetic_energy": "Ba 90%"}, {"frequency_cm-1": 66, "symmetry": "Eu (⊥ c)", "relative_intensity": 2, "raman_active": false, "kinetic_energy": "Ba 83%"}, {"frequency_cm-1": 73, "symmetry": "Eu (⊥ c)", "relative_intensity": 0, "raman_active": false, "kinetic_energy": "Ba 93%"}, {"frequency_cm-1": 76, "symmetry": "A2u (∥ c)", "relative_intensity": 0, "raman_active": false, "kinetic_energy": "Ba 75%, Zr 19%"}, {"frequency_cm-1": 76, "symmetry": "A2g", "relative_intensity": null, "raman_active": false, "kinetic_energy": "Ba 100%"}, {"frequency_cm-1": 78, "symmetry": "A1g", "relative_intensity": null, "raman_active": true, "kinetic_energy": "Ba 100%"}, {"frequency_cm-1": 78, "symmetry": "Eg", "relative_intensity": null, "raman_active": true, "kinetic_energy": "Ba 100%"}, {"frequency_cm-1": 96, "symmetry": "A2u (∥ c)", "relative_intensity": 1, "raman_active": false, "kinetic_energy": "Ba 97%"}, {"frequency_cm-1": 103, "symmetry": "A1u", "relative_intensity": null, "raman_active": false, "kinetic_energy": "Ba 96%"}, {"frequency_cm-1": 110, "symmetry": "Eu (⊥ c)", "relative_intensity": 1, "raman_active": false, "kinetic_energy": "Ba 92%"}, {"frequency_cm-1": 111, "symmetry": "Eg", "relative_intensity": null, "raman_active": true, "kinetic_energy": "Ba 96%"}, {"frequency_cm-1": 122, "symmetry": "A2g", "relative_intensity": null, "raman_active": false, "kinetic_energy": "Ba 91%"}, {"frequency_cm-1": 128, "symmetry": "Eg", "relative_intensity": null, "raman_active": true, "kinetic_energy": "Ba 97%"}, {"frequency_cm-1": 137, "symmetry": "Eu (⊥ c)", "relative_intensity": 78, "raman_active": false, "kinetic_energy": "O 51%, Ba 30%, Zr 19%", "motion": "shifts ZrO₆ groups"}, {"frequency_cm-1": 148, "symmetry": "A2g", "relative_intensity": null, "raman_active": false, "kinetic_energy": "O 86%", "motion": "turns ZrO₆ groups"}, {"frequency_cm-1": 155, "symmetry": "Eu (⊥ c)", "relative_intensity": 1, "raman_active": false, "kinetic_energy": "Zr 44%, O 42%", "motion": "shifts ZrO₆ groups"}, {"frequency_cm-1": 176, "symmetry": "A2g", "relative_intensity": null, "raman_active": false, "kinetic_energy": "Ba 93%"}, {"frequency_cm-1": 176, "symmetry": "A2u (∥ c)", "relative_intensity": 19, "raman_active": false, "kinetic_energy": "O 91%", "motion": "bends ZrO₆ groups"}, {"frequency_cm-1": 186, "symmetry": "A1g", "relative_intensity": null, "raman_active": true, "kinetic_energy": "O 100%", "motion": "turns ZrO₆ groups"}, {"frequency_cm-1": 188, "symmetry": "A1u", "relative_intensity": null, "raman_active": false, "kinetic_energy": "Zr 61%, O 38%", "motion": "shifts ZrO₆ groups"}, {"frequency_cm-1": 196, "symmetry": "A2u (∥ c)", "relative_intensity": 63, "raman_active": false, "kinetic_energy": "O 69%, Ba 28%"}, {"frequency_cm-1": 209, "symmetry": "Eg", "relative_intensity": null, "raman_active": true, "kinetic_energy": "O 88%", "motion": "turns ZrO₆ groups"}, {"frequency_cm-1": 225, "symmetry": "Eg", "relative_intensity": null, "raman_active": true, "kinetic_energy": "O 97%", "motion": "turns ZrO₆ groups"}, {"frequency_cm-1": 230, "symmetry": "A1u", "relative_intensity": null, "raman_active": false, "kinetic_energy": "O 96%", "motion": "bends ZrO₆ groups"}, {"frequency_cm-1": 243, "symmetry": "Eu (⊥ c)", "relative_intensity": 13, "raman_active": false, "kinetic_energy": "O 64%, Zr 32%", "motion": "bends ZrO₆ groups"}, {"frequency_cm-1": 269, "symmetry": "Eu (⊥ c)", "relative_intensity": 1, "raman_active": false, "kinetic_energy": "O 85%", "motion": "bends ZrO₆ groups"}, {"frequency_cm-1": 288, "symmetry": "A2u (∥ c)", "relative_intensity": 30, "raman_active": false, "kinetic_energy": "Zr 57%, O 30%", "motion": "bends ZrO₆ groups"}, {"frequency_cm-1": 295, "symmetry": "Eu (⊥ c)", "relative_intensity": 100, "raman_active": false, "kinetic_energy": "O 66%, Zr 30%"}, {"frequency_cm-1": 316, "symmetry": "Eu (⊥ c)", "relative_intensity": 0, "raman_active": false, "kinetic_energy": "O 83%", "motion": "bends ZrO₆ groups"}, {"frequency_cm-1": 322, "symmetry": "Eg", "relative_intensity": null, "raman_active": true, "kinetic_energy": "O 99%", "motion": "bends ZrO₆ groups"}, {"frequency_cm-1": 323, "symmetry": "A2g", "relative_intensity": null, "raman_active": false, "kinetic_energy": "O 98%", "motion": "bends ZrO₆ groups"}, {"frequency_cm-1": 347, "symmetry": "Eu (⊥ c)", "relative_intensity": 1, "raman_active": false, "kinetic_energy": "O 98%", "motion": "stretches Zr–O antisymmetrically"}, {"frequency_cm-1": 350, "symmetry": "A2u (∥ c)", "relative_intensity": 11, "raman_active": false, "kinetic_energy": "O 89%", "motion": "stretches Zr–O antisymmetrically"}, {"frequency_cm-1": 354, "symmetry": "Eg", "relative_intensity": null, "raman_active": true, "kinetic_energy": "O 100%", "motion": "bends ZrO₆ groups"}, {"frequency_cm-1": 365, "symmetry": "A1u", "relative_intensity": null, "raman_active": false, "kinetic_energy": "O 66%, Zr 33%", "motion": "stretches Zr–O antisymmetrically"}, {"frequency_cm-1": 403, "symmetry": "Eg", "relative_intensity": null, "raman_active": true, "kinetic_energy": "O 100%", "motion": "stretches Zr–O antisymmetrically"}, {"frequency_cm-1": 417, "symmetry": "A1g", "relative_intensity": null, "raman_active": true, "kinetic_energy": "O 100%", "motion": "bends ZrO₆ groups"}, {"frequency_cm-1": 424, "symmetry": "Eu (⊥ c)", "relative_intensity": 8, "raman_active": false, "kinetic_energy": "O 90%", "motion": "bends ZrO₆ groups"}, {"frequency_cm-1": 433, "symmetry": "A1u", "relative_intensity": null, "raman_active": false, "kinetic_energy": "O 99%", "motion": "bends ZrO₆ groups"}, {"frequency_cm-1": 435, "symmetry": "Eg", "relative_intensity": null, "raman_active": true, "kinetic_energy": "O 99%", "motion": "stretches Zr–O antisymmetrically"}, {"frequency_cm-1": 565, "symmetry": "A2g", "relative_intensity": null, "raman_active": false, "kinetic_energy": "O 99%", "motion": "stretches Zr–O symmetrically"}, {"frequency_cm-1": 572, "symmetry": "A1g", "relative_intensity": null, "raman_active": true, "kinetic_energy": "O 100%", "motion": "stretches Zr–O symmetrically"}]}, "structure": {"cell": {"a": 10.412, "c": 12.926}, "sites": [["Ba", "6a", 0, 0, 0.25], ["Ba", "18e", 0.3611, 0, 0.25], ["Zr", "6b", 0, 0, 0], ["O", "36f", 0.0234, 0.1772, 0.4036]], "relaxed_in": "r²SCAN", "starting_structure": "a calculated one from the Materials Project"}, "ground_state": {"method": "r²SCAN", "program": "dft", "energy_above_hull_meV_per_atom": 53, "magnetic_order": "none"}, "notes_on_the_results": {"notes": ["The Born charges, as means over directions and each element's atoms, are 2.69 for Ba, 5.01 for Zr and −2.63 for O. A line's dipole needn't follow from the mean Born charges, since their principal values run from 2.03 to 4.13 for Ba and from −3.37 to −2.09 for O."]}, "run_times": {"this_property": ["r²SCAN DFPT Γ-point phonons, permittivity and Born charges with their ground state (22 atoms, 3×3×3 k-mesh, further k-points of its own for the field's response): 30 s on 16 vCPUs (AMD EPYC)."]}}